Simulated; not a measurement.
{"formula": "Sr3Cu2Au4", "space_group": "C2/m", "property": "plasma frequency and Fermi velocity", "method": {"name": "r²SCAN", "program": "The DFT code and BoltzTraP2 26.3.1", "known_error": "In our tests on 28 metals, its plasma frequencies missed the measured ones by 13% in the median and were mostly too high, most of all in the magnets Fe and FeSn, at 1.7 and 2.6 times the measured."}, "notes": ["BoltzTraP2 interpolated the bands from 1990 irreducible k-points. The sums over the Fermi surface are at 300 K, without spin–orbit coupling. The plasma frequency is Drude's, unscreened. All electrons are taken to have one mean free path λ, which isn't calculated. Correlations that make electrons heavier are left out."], "values": {"plasma_frequency_eV": 4.95, "rms_fermi_velocity_1e5_m_per_s": 8.38, "resistivity_times_mean_free_path_1e-16_ohm_m2": 17.4, "lowest_plasma_frequency_eV": 3.78, "highest_plasma_frequency_eV": 5.54, "resistivity_times_mean_free_path_along_best_axis_1e-16_ohm_m2": 14.2, "resistivity_times_mean_free_path_along_worst_axis_1e-16_ohm_m2": 27.5}, "structure": {"cell": {"a": 11.378, "b": 4.522, "c": 8.917, "beta": 107.18}, "sites": [["Sr", "2a", 0, 0, 0], ["Sr", "4i", 0.3349, 0, 0.3327], ["Cu", "4i", 0.3897, 0, 0.7171], ["Au", "4i", 0.0612, 0, 0.3832], ["Au", "4i", 0.2851, 0, 0.9319]], "relaxed_in": "r²SCAN", "starting_structure": "a calculated one from the Alexandria database"}, "ground_state": {"method": "r²SCAN", "program": "dft", "energy_above_hull_meV_per_atom": 36, "magnetic_order": "none"}, "notes_on_the_results": {"notes": ["The plasma frequency is 5.54 eV at 11° from [10−1], 5.35 along b and 3.78 at 3° from [101], with a root mean square of 4.95. On their own k-mesh, these sums have 0.32 states per eV and atom at the Fermi level.", "The resistivity times λ is 14.2 × 10⁻¹⁶ Ω m² at 11° from [10−1], 15.2 along b and 27.5 at 4° from [101], with a harmonic mean of 17.4."]}, "run_times": {"this_property": ["r²SCAN single point with band energies, 8 runs (9 atoms, 240 k-points): from 9 s (bands at 112 k-points) to 28 s (bands at 995 k-points) on 16 vCPUs (AMD EPYC), summing to 3.1 min.", "BoltzTraP2, band interpolation and Boltzmann transport, 4 runs (9 atoms, 5 bands): from 6 s (112 irreducible k-points) to 25 s (1,990 irreducible k-points) on 4 vCPUs (AMD EPYC), summing to 45 s.", "Together these used 53 vCPU-minutes."]}}